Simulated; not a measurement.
{"formula": "Y2Ta4Ga3N3", "space_group": "C2/c", "property": "relaxed structure and formation energy", "method": {"name": "r²SCAN", "program": "dft", "known_error": "On compounds other than oxides and halides in our tests, it missed measured formation enthalpies by 0.06 eV per atom and volumes by 1.6% on average. Its competing phases and elements may have used any of our builds. Put on one zero, their energies agreed within 0.13 meV per atom in nine of ten, but about one magnetic run in fifty ended in another state."}, "notes": ["A learned potential took the relaxation's first steps, and DFT finished it. No distortion of lower symmetry was looked for, except any that an order of spins or orbitals brings, so the crystal may be unstable against one.", "The values with spin–orbit coupling rest on a further run, with no atom moved. All the others leave it out.", "The hull is built from a list of measured and predicted phases of these elements, in the same method. Most of those were relaxed by a learned potential and then loosely by DFT, which in a few left the potential's cell as it was.", "In our tests the cohesive energies of 22 transition metals missed by 0.4 eV per atom on average, and a compound carries its elements' errors in proportion.", "The states at the Fermi level are averaged over about 0.1 eV.", "A label such as Ta1 counts that element's sites, in the structure's order.", "Our list of phases has no other structure of this formula, so none was compared."], "values": {"formation_energy_eV_per_atom": -0.95, "energy_above_hull_meV_per_atom": 118, "cohesive_energy_eV_per_atom": 6.2, "band_gap_eV": 0.0, "states_at_fermi_level_per_eV_per_atom": 0.32, "unenhanced_sommerfeld_coefficient_mJ_per_K2_per_mol_of_atoms": 0.75, "density_g_per_cm3": 10.56, "volume_Å3_per_atom": 15.11, "magnetic_order": "none", "formation_energy_with_spin_orbit_eV_per_atom": -0.95, "band_gap_with_spin_orbit_eV": 0.0, "states_at_fermi_level_with_spin_orbit_per_eV_per_atom": 0.31, "dimensions_of_bonding": 3, "is_polar": false, "nearest_neighbours_Å": {"Ta–N": 2.13, "Y–N": 2.41, "Ga–Ga": 2.77}, "neighbours": {"Y": "3 N (2 at 2.41 and 1 at 2.45 Å), 8 Ta at 3.18 to 3.27 Å, 6 Ga at 3.20 to 3.46 Å and 2 Y at 3.62 and 3.66 Å", "Ta1 and Ta2": "3 N at 2.13 to 2.19 Å, 3 Ga at 2.80 to 2.82 Å, 5 Ta at 2.88 to 3.24 Å and 4 Y at 3.18 to 3.27 Å", "Ga1 and Ga2": "4 Ga at 2.77 to 2.78 Å, 4 Ta at 2.80 to 2.82 Å and 4 Y at 3.20 to 3.46 Å", "N1": "4 Ta (2 at 2.13 and 2 at 2.14 Å) and 2 Y at 2.45 Å [NTa₄Y₂ octahedron, angles 85 to 95°]", "N2": "4 Ta at 2.13 to 2.19 Å and 2 Y at 2.41 Å [NTa₄Y₂ octahedron, angles 82 to 97°]"}, "lowest_mixture_of_other_formulas": [{"formula": "YGa2", "space_group": "P6/mmm", "share_of_atoms": 0.375, "formation_energy_eV_per_atom": -0.773, "structure_is_from": "the Materials Project"}, {"formula": "Ta2N", "space_group": "P-31m", "share_of_atoms": 0.375, "formation_energy_eV_per_atom": -1.035, "structure_is_from": "the Materials Project"}, {"formula": "TaN", "space_group": "P-62m", "share_of_atoms": 0.167, "formation_energy_eV_per_atom": -1.359, "structure_is_from": "the Materials Project"}, {"formula": "YN", "space_group": "Fm-3m", "share_of_atoms": 0.083, "formation_energy_eV_per_atom": -1.959, "structure_is_from": "the Materials Project"}], "energy_above_that_mixture_meV_per_atom": 118}, "structure": {"cell": {"a": 9.589, "b": 5.556, "c": 13.998, "beta": 103.54}, "sites": [["Y", "8f", 0.0406, 0.0802, 0.8843], ["Ta", "8f", 0.1108, 0.412, 0.0803], ["Ta", "8f", 0.2251, 0.4208, 0.4196], ["Ga", "4e", 0, 0.4354, 0.25], ["Ga", "8f", 0.2411, 0.1566, 0.2511], ["N", "4c", 0.25, 0.25, 0], ["N", "8f", 0.0831, 0.2475, 0.5]], "relaxed_in": "r²SCAN", "before_relaxation": {"source": "a calculated one from the Open Quantum Materials Database", "space_group": "C2/c", "cell": {"a": 9.621, "b": 5.564, "c": 14.07, "beta": 103.56}, "sites": [["Y", "8f", 0.0409, 0.0812, 0.8843], ["Ta", "8f", 0.111, 0.4102, 0.0807], ["Ta", "8f", 0.2256, 0.4205, 0.4193], ["Ga", "4e", 0, 0.4325, 0.25], ["Ga", "8f", 0.2414, 0.1551, 0.2513], ["N", "4c", 0.25, 0.25, 0], ["N", "8f", 0.0834, 0.2493, 0.5]]}}, "notes_on_the_results": {"notes": ["Through its 3 N, Y shares edges with 1 Y and 2 Ta, and corners with 1 Y (Y–N–Y 180°) and 8 Ta. Through its 3 N, each Ta shares edges with 1 Y and 2 Ta, and corners with 4 Y and 5 Ta (Ta–N–Ta 95 to 180°). That count leaves out Ga.", "The formation energy is relative to hcp Y (ferromagnetic in r²SCAN, unlike the real metal; the moments lower that metal by about 40 meV per Y atom), bcc Ta, α-Ga and N₂ molecules.", "No lower state came from starting with parallel spins."]}, "run_times": {"relaxation_and_ground_state": ["The learned potential PET-MAD, first guess at the structure, which DFT may not use (24 atoms): 10 s on 4 vCPUs (Intel Xeon).", "r²SCAN single point, 5 runs (24 atoms): from 10 s (90 k-points, light settings) to 25 s (90 k-points, spin-polarised, light settings) on 16 vCPUs (Intel Xeon), summing to 88 s.", "r²SCAN relaxation (24 atoms, 120 k-points, 6 steps): 34 s on 16 vCPUs (Intel Xeon).", "r²SCAN single point with band energies (24 atoms, 144 k-points, bands at 164 k-points): 51 s on 16 vCPUs (Intel Xeon).", "r²SCAN single point with density of states (24 atoms, 54 k-points, 432-point k-mesh for the density of states): 19 s on 16 vCPUs (Intel Xeon).", "r²SCAN+SOC single point with density of states (24 atoms, 54 k-points, 432-point k-mesh for the density of states): 74 s on 16 vCPUs (Intel Xeon).", "Together these used 72 vCPU-minutes."]}}